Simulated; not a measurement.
{"formula": "FeRuRh6", "space_group": "P4/mmm", "property": "magnetocrystalline anisotropy and orbital moments", "method": {"name": "r²SCAN with spin–orbit coupling, in the projected form, by second variation, summed by tetrahedra", "program": "dft", "known_error": "On 20 ferromagnetic metals in our tests, given their measured structures and orders, it had the measured easy direction for 16 and the anisotropy constant within a factor of two for 10, but another order can reverse its sign. r²SCAN has no unique form for spins that can tilt. On 60 random magnets with small cells, in the DFT code but with smearing, older PAW data and coarser k-meshes, the spin–orbit part in its multicollinear form, which we trust less, differed from the projected form's by a median of 21%, and had the other sign for 6. In the projected form, second variation came within 10% of self-consistent runs for 56 of the 58 of those that had both."}, "notes": ["In the calculated order, spins are opposed in half of the Fe–Fe pairs at 3.78 Å and in all at 5.34 Å. The real crystal's pattern can be another.", "The anisotropy is for 0 K, and includes the dipolar energy. We haven't tested the orbital moments against measurements.", "An element's sites are numbered as they come in the structure.", "The remaining notes are on the crystal's structure and ground state.", "r²SCAN puts the magnetic metals Cr, Fe and Co too low in energy beside many of their compounds, so one that has been made can seem unstable, most of all where that element is among its competing phases.", "r²SCAN can give a metal moments that are too large, or that the real one lacks, and can choose the wrong order."], "values": {"anisotropy_constant_MJ_per_m3": 0.31, "anisotropy_energy_meV_per_magnetic_atom": 0.21, "easy_axis": "a", "hard_axis": "b", "direction_is_clear_of_the_k_point_error": true, "orbital_moments_μB": {"spins along a": {"Fe": 0.063, "Ru": 0.015, "Rh3": 0.009}, "spins along c": {"Fe": 0.056, "Ru": 0.004, "Rh3": 0.006}}}, "structure": {"cell": {"a": 3.779, "c": 7.605}, "sites": [["Fe", "1a", 0, 0, 0], ["Ru", "1b", 0, 0, 0.5], ["Rh", "1c", 0.5, 0.5, 0], ["Rh", "1d", 0.5, 0.5, 0.5], ["Rh", "4i", 0, 0.5, 0.252]], "relaxed_in": "r²SCAN", "starting_structure": "a calculated one from the Alexandria database"}, "ground_state": {"method": "r²SCAN", "program": "dft", "energy_above_hull_meV_per_atom": 18, "magnetic_order": "antiferromagnetic"}, "notes_on_the_results": {"notes": ["Spin–orbit coupling is added to the collinear state by second variation. In r²SCAN the spin moments within atomic spheres are Fe ±3.44; Ru ±0.16; Rh3 ±0.13 and 0.00 μB.", "The easiest direction is a. Spins along c cost 0.207 meV per magnetic atom more, and along b, the hardest, 0.287. The barrier between the first two is K = 0.306 MJ/m³, to within about 0.055 from the k-points and how they are summed. The order has less symmetry than the crystal, and this is for the domain whose spins are reversed by the shortest step along b and kept by that along a.", "In meV per magnetic atom, the energy along c less that along a is made of +0.261 from spin–orbit coupling in second variation with smearing, −0.075 from removing the smearing and +0.022 from the dipolar fields between the atoms (without a sample's shape). Half the change in each element's spin–orbit energy is Fe +0.176, Ru +0.009, Rh +0.087. That splits what two elements cause together equally between them, and would add up to the first part if second order were exact.", "Orbital moments are means over a site's atoms, projected on orthogonalised (Löwdin) atomic orbitals, in second variation, and positive where parallel to the atom's spin.", "The dipolar part is summed over the spin density of the run without spin–orbit coupling. It leaves out each atom's field on itself, taking an atom to be all the points that lie nearest to it.", "In its projected form, r²SCAN sees the spin density only along the direction that is being tested, so a tilt of the spins away from that direction has no exchange field.", "The finest k-mesh has 2,000 points. The directions' energies are summed on it by tetrahedra, which have no smearing but converge more slowly with the k-mesh. The density, the spin and orbital moments and the elements' shares have a Gaussian smearing of 0.1 eV. The PAW data and the cutoff, of 561 eV, are the defaults of the DFT code."]}, "run_times": {"this_property": ["r²SCAN single point (16 atoms, 250 k-points, spin-polarised): 4.8 min on 8 vCPUs (Intel Xeon).", "NumPy and SciPy, dipolar sum over the spin density: 24 s on 8 vCPUs (Intel Xeon).", "r²SCAN single point with force-theorem magnetic anisotropy, continued from the converged state (16 atoms, 250 k-points, 2,000-point k-mesh for the non-self-consistent bands, spin-polarised): 28 min on 8 vCPUs (Intel Xeon).", "Together these used 4.5 vCPU-hours."]}}